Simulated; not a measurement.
{"formula": "Ba3SiO", "space_group": "Pm-3m", "property": "band gap", "method": {"name": "HSE06, without phonons or spin–orbit coupling", "program": "dft", "known_error": "In our tests HSE06 closed several narrow gaps, of up to 0.3 eV, and an optical one of 0.75 eV. A zero can also be false where the real crystal has a lower symmetry."}, "notes": ["The calculation keeps the crystal's symmetry, so it could miss a gap that needs orbitals or charges to order, or atoms to pair."], "caution": "The crystal's structure or ground state is in some doubt; see the notes after the results.", "structure": {"cell": {"a": 5.336}, "sites": [["Ba", "3c", 0, 0.5, 0.5], ["Si", "1a", 0, 0, 0], ["O", "1b", 0.5, 0.5, 0.5]], "relaxed_in": "r²SCAN+rVV10", "starting_structure": "a calculated one from the Materials Project"}, "values": {"band_gap_eV": 0.0}, "measured": ["Measured on Ba3SiO (orthorhombic inverse perovskite, Pnma): band gap 0.62 eV (ceramic, 300 K, diffuse reflectance)."], "ground_state": {"method": "r²SCAN+rVV10", "program": "dft", "energy_above_hull_meV_per_atom": 35, "band_gap_eV": 0.0, "magnetic_order": "none"}, "notes_on_the_results": {"notes": ["The valence and conduction bands overlap, by at least 0.17 eV.", "The remaining notes are on the crystal's structure and ground state.", "The crystal lies 35 meV per atom above another structure of this formula, one from the Materials Project in space group Pnma.", "The ground state's bands, in r²SCAN+rVV10, touch or overlap only slightly, and that functional can close a real gap."]}, "run_times": {"this_property": ["HSE06 single point with band energies (5 atoms, 5×5×5 k-mesh, bands at 2 k-points): 14 s on 16 vCPUs (AMD EPYC)."]}}